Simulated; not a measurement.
{"formula": "K2Sc2HfS6", "space_group": "C2/m", "property": "Bader charges", "method": {"name": "r²SCAN, with Bader's analysis of the density", "program": "our DFT code", "known_error": "In our tests on over 100 crystals, our DFT code's and VASP's mean charges of an element differed by 0.01 e in the median, and by about 0.3 e at most, in perchlorates, where our DFT code's match a calculation with all the electrons."}, "notes": ["A Bader charge is not an oxidation state: in a salt it's usually smaller, and in an alloy it also counts how the atoms share the space.", "Our own script averages the atoms' charges, and gives any maximum of the density on a bond between two like atoms of a non-metal or metalloid to those atoms.", "The values leave out spin–orbit coupling.", "The remaining notes are on the crystal's structure and ground state.", "The gap in r²SCAN is typically 20 to 30% too narrow, by our tests."], "structure": {"cell": {"a": 6.489, "b": 11.217, "c": 7.778, "beta": 106.37}, "sites": [["K", "4g", 0, 0.1681, 0], ["Sc", "4h", 0, 0.3332, 0.5], ["Hf", "2c", 0, 0, 0.5], ["S", "4i", 0.2644, 0, 0.3107], ["S", "8j", 0.2284, 0.1641, 0.6898]], "relaxed_in": "r²SCAN", "starting_structure": "a calculated one from the Alexandria database"}, "values": {"mean_charges_e": {"K": 0.83, "Sc": 1.89, "Hf": 2.28, "S": -1.29}, "mean_basin_volumes_Å3": {"K": 21.5, "Sc": 10.1, "Hf": 12.2, "S": 31.3}}, "ground_state": {"method": "r²SCAN", "program": "our DFT code", "energy_above_hull_meV_per_atom": 0, "magnetic_order": "none"}, "notes_on_the_results": {"notes": ["The basins leave out 3% of the cell, where the density is under 0.001 electrons per bohr³."]}, "run_times": {"this_property": ["Our DFT code, r²SCAN single point with Bader charges (11 atoms, 180 k-points): 22 s on 4 vCPUs (AMD EPYC)."]}}